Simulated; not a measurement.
{"material": "amorphous Si₇₉Y₂₁ oxide", "family": "silicate glasses and oxynitrides", "design": {"base": "Si", "second": "Y", "second_percent": 21, "third": null, "third_percent": 0, "fourth": null, "fourth_percent": 0, "nitrogen": 0}, "nominal_atomic_percent": {"O": 65.46, "Si": 27.29, "Y": 7.25}, "method": "The learned potential PET-MAD-S 1.6 cooled 6 melts of about 100 atoms (starting temperature 3900 to 4300 K) at 87 to 94 K/ps, with its pressure corrected to DFT's, to 45% of their starting temperature, and then to 300 K in a few ps. r²SCAN+rVV10 then relaxed each glass's atoms and volume at 0 K. Springs kept the hot anions from pairing. So fast a quench leaves more disorder than a real glass has, and the composition may really crystallise or unmix. VASP then calculated the cells in r²SCAN+rVV10 at one k-point, without spin. A cell counts as relaxed if no force is over 0.15 eV/Å. A learned potential proposes how the ions follow a strain or a field, and directions in which it slides are pinned. That can leave one cell's modulus a fifth too high. The moduli are Voigt's averages, an upper bound. Neighbours are counted within 1.32 times the cation's usual distance to its three nearest anions, and their means are over the cations. The mean bond length averages each kind of bond's median. The formation energy is from the elements' crystals and molecules, whose runs had their own cutoff and k-meshes, with no correction. The electrons' responses are plain r²SCAN's. The spectrum is of independent electrons on a finer mesh, with the empty bands raised by HSE06's shift. Tauc's line is fitted where α is 30,000 to 200,000 per cm, and no gap is given where it ends well below the cells' lowest transitions. The index is at 633 nm, from ε∞ in a finite field, with that spectrum's dispersion.", "check_against_measurements": {"summary": "Against measurements on dense films and bulk glasses of oxides and oxynitrides, this method's mean error, and its root-mean-square error in a change, were: density 1% low and 5% (45 cases); Young's modulus 18% low and 21% (29 cases); index 1% high and 3% (34 cases); dielectric constant κ 3% low and 37% (76 cases); Tauc gap 13% low and 23% (31 cases, and 1 with no value). Over amorphous materials of all sorts, they were 1% high and 2% for 50 bond lengths, and 1% high and 13% for 53 coordination numbers. No formation energy or thermal conductivity was compared.", "properties": {"density": {"bar": "met", "least_change_taken_as_resolved": "12%"}, "Young's modulus": {"bar": "missed, with an error in a change of 21% (23% among films), against a bar of 11% and 64% for predicting no change", "least_change_taken_as_resolved": "26%"}, "refractive index": {"bar": "missed, with an error in a change of 4.1% among films, against a bar of 3.5% and 19% for predicting no change", "least_change_taken_as_resolved": "7%"}, "dielectric constant κ": {"bar": "missed, with an error in a change of 37% (45% among films), against a bar of 15% and 90% for predicting no change", "least_change_taken_as_resolved": "57%"}, "Tauc gap": {"bar": "missed, with an error in a change of 23%, against a bar of 9% and 39% for predicting no change", "least_change_taken_as_resolved": "26%"}, "mean bond length": {"bar": "missed, with an error in a change of 2.7% among films, against a bar of 2% and 22% for predicting no change", "least_change_taken_as_resolved": "4%"}, "mean coordination number": {"bar": "missed, with an error in a change of 13% (15% among films), against a bar of 10% and 69% for predicting no change", "least_change_taken_as_resolved": "17%"}}}, "density_g_per_cm3": {"mean": 2.88, "standard_error": 0.037, "cells": 6}, "youngs_modulus_gpa": {"mean": 70.061, "standard_error": 2.394, "cells": 6}, "refractive_index": {"mean": 1.576, "standard_error": 0.008, "cells": 4}, "static_dielectric_constant": {"mean": 6.01, "standard_error": 0.188, "cells": 4}, "tauc_gap_ev": {"mean": 6.784, "standard_error": 0.118, "cells": 4}, "mean_coordination": {"mean": 4.44, "standard_error": 0.046, "cells": 6}, "mean_bond_length_angstrom": {"mean": 1.823, "standard_error": 0.012, "cells": 6}, "formation_energy_ev_per_atom": {"mean": -3.142, "standard_error": 0.009, "cells": 6}, "reuss_lower_bound_on_youngs_modulus_gpa": 55.796, "neighbours": {"O": {"Si": {"number": 1.663, "median_distance_angstrom": 1.622}, "Y": {"number": 0.681, "median_distance_angstrom": 2.313}}, "Si": {"O": {"number": 4.0, "median_distance_angstrom": 1.622}}, "Y": {"O": {"number": 6.068, "median_distance_angstrom": 2.313}}}, "spectrum": {"note": "Near and below the gap it includes the defect states that so fast a quench leaves.", "photon_energy_ev": [5.8, 6.3, 6.8, 7.3, 7.8, 8.3, 8.8, 9.3, 9.8], "epsilon_2": [0.001, 0.008, 0.04, 0.136, 0.367, 0.81, 1.188, 1.469, 1.612]}, "notes_on_the_results": {"remarks": ["HSE06's highest filled and lowest empty levels at Γ, which may be a defect's, lie 5.76, 5.90, 5.63, 6.40 eV apart in the cells. It puts the six levels on each side of the gap 1.19 eV further apart, on average, than r²SCAN does.", "Tauc's line is fitted to the cells' mean r²SCAN spectrum of independent electrons, raised by that much, where α is 30,000 to 200,000 cm⁻¹. α first reaches 10,000 cm⁻¹ at 6.95 eV and 100,000 cm⁻¹ at 7.95 eV.", "The cells' own indices are 1.582, 1.576, 1.592, 1.555, and those cells' mean density is 2.854 g/cm³."]}, "run_times": ["melt and quench on the learned potential PET-MAD-S 1.6 (with VASP's single points, to correct its pressure), 6 runs (96 to 104 atoms): 4,162 to 8,891 s each on 4 vCPUs (AMD EPYC, Intel Xeon).", "r²SCAN+rVV10 relaxation in VASP, 6 runs (96 to 104 atoms): 223 to 886 s each on 16 vCPUs (AMD EPYC, Intel Xeon).", "r²SCAN response to a field in VASP, 4 runs (96 to 101 atoms): 1,343 to 1,960 s each on 16 vCPUs (AMD EPYC, Intel Xeon).", "r²SCAN+rVV10 force constants in VASP, 4 runs (96 to 101 atoms): 424 to 695 s each on 16 vCPUs (AMD EPYC, Intel Xeon).", "r²SCAN+rVV10 elastic constants in VASP, 6 runs (96 to 104 atoms): 780 to 1,371 s each on 16 vCPUs (AMD EPYC).", "HSE06 levels in VASP, 4 runs (96 to 101 atoms): 181 to 249 s each on 16 vCPUs (AMD EPYC).", "r²SCAN optical spectrum in VASP, 4 runs (96 to 101 atoms): 385 to 689 s each on 16 vCPUs (AMD EPYC, Intel Xeon).", "r²SCAN response to a field in VASP (again, by damped steps, as the Born charges had missed their sum rule) (96 atoms): 3,001 s on 16 vCPUs (AMD EPYC)."]}